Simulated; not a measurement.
{"formula": "CsRbAl2I8", "space_group": "R-3", "property": "electric field gradients and quadrupole couplings", "method": {"name": "r²SCAN+rVV10", "program": "dft", "known_error": "In our tests on 74 crystals, 83 quadrupole couplings of various elements lay typically 10% from the measured ones, and within 25% four times in five, though small ones can be far off."}, "notes": ["The gradients are for atoms at rest. Vzz is the tensor's principal value of largest size. A coupling is the size of eQVzz/h, for the isotope's tabulated quadrupole moment Q (Stone, IAEA, INDC(NDS)-0833, 2021). A site's number counts its element's sites in the structure's order.", "Spin–orbit coupling is left out, which can move the gradients at and beside I. In our tests it moved some heavy elements' by next to nothing, and Bi's in Bi₂Se₃ by over half.", "The remaining notes are on the crystal's structure and ground state.", "The gap of a halide in r²SCAN+rVV10 is typically 25 to 35% too narrow, by our tests.", "With spin–orbit coupling a gap in r²SCAN+rVV10 is usually too narrow, so it needn't be nearer the real one than the gap without."], "values": {"sites": {"Cs": {"Vzz_1e21_V_per_m2": -2.91, "asymmetry": 0.0, "isotope": "133Cs", "quadrupole_coupling_size_MHz": 0.242, "highest_NQR_line_MHz": 0.052}, "Rb": {"Vzz_1e21_V_per_m2": -0.111, "asymmetry": 0.0, "isotope": "87Rb", "quadrupole_coupling_size_MHz": 0.359, "highest_NQR_line_MHz": 0.18}, "Al": {"Vzz_1e21_V_per_m2": -0.35, "asymmetry": 0.0, "isotope": "27Al", "quadrupole_coupling_size_MHz": 1.22, "highest_NQR_line_MHz": 0.367}, "I1": {"Vzz_1e21_V_per_m2": 44.7, "asymmetry": 0.0, "Vzz_axis": "along c (towards a neighbouring Al)", "isotope": "127I", "quadrupole_coupling_size_MHz": 744, "highest_NQR_line_MHz": 223}, "I2": {"Vzz_1e21_V_per_m2": 42.7, "asymmetry": 0.17, "Vzz_axis": "towards a neighbouring Al", "isotope": "127I", "quadrupole_coupling_size_MHz": 710, "highest_NQR_line_MHz": 212}}}, "structure": {"cell": {"a": 7.679, "c": 32.007}, "sites": [["Cs", "3a", 0, 0, 0], ["Rb", "3b", 0, 0, 0.5], ["Al", "6c", 0, 0, 0.2583], ["I", "6c", 0, 0, 0.3375], ["I", "18f", -0.0052, 0.3891, 0.4355]], "relaxed_in": "r²SCAN+rVV10", "starting_structure": "a calculated one from the Alexandria database"}, "ground_state": {"method": "r²SCAN+rVV10", "program": "dft", "energy_above_hull_meV_per_atom": 15, "magnetic_order": "none"}, "notes_on_the_results": {"notes": ["By Löwdin's projections, I1's p orbital along the axis of Vzz holds 1.54 electrons, and the two across it 1.87 each on average; I2's p orbital along the axis of Vzz holds 1.55 electrons, and the two across it 1.89 each on average. These counts move charge from anions to cations, so they compare only between sites with like neighbours, and to about 0.03 electron. In our tests such counts followed large changes of a gradient, but not always those of about 10%."]}, "run_times": {"this_property": ["r²SCAN+rVV10 single point with electric field gradients (12 atoms, 81 k-points): 15 s on 16 vCPUs (Intel Xeon).", "r²SCAN+rVV10 single point (12 atoms, 81 k-points): 18 s on 16 vCPUs (Intel Xeon).", "Together these used 8.8 vCPU-minutes."]}}